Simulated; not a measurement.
{"formula": "Ag2Mg2SeO6", "space_group": "C2/m", "property": "spin–orbit splittings at the band edges", "method": {"name": "r²SCAN with spin–orbit coupling", "program": "dft", "known_error": "In our tests on 11 semiconductors with no atom heavier than tellurium, r²SCAN's split-off energies were typically 5% under the measured ones (in Carrier and Wei, arXiv:cond-mat/0403409), while its gaps are usually too narrow, and its spin splittings have had only one test against measurement (Sakano et al., arXiv:1205.3005)."}, "notes": ["The bands, and so the gap, were made self-consistent with spin–orbit coupling, with no atom moved.", "The crystal has an inversion, which with time reversal keeps every level twofold, so no band's spins are split.", "Coordinates of k are in the reciprocal axes of the conventional cell.", "The remaining notes are on the crystal's structure and ground state.", "r²SCAN puts Cu's and Ag's filled d levels too high, so such a compound's gap is typically 0.8 to 1.5 eV too narrow, and can close."], "values": {"r²SCAN_gap_without_the_coupling_eV": 1.31, "r²SCAN_gap_with_the_coupling_eV": 1.3, "valence_top_at": "zone-boundary point k = (0, 0, 0.5)", "conduction_bottom_at": "Γ", "valence_spin_splitting_meV": 0, "valence_spin_splitting_coefficient_α_eV_Å": 0, "conduction_spin_splitting_meV": 0, "conduction_spin_splitting_coefficient_α_eV_Å": 0}, "structure": {"cell": {"a": 5.136, "b": 8.961, "c": 6.12, "beta": 93.85}, "sites": [["Ag", "4g", 0, 0.1594, 0], ["Mg", "4h", 0, 0.3359, 0.5], ["Se", "2c", 0, 0, 0.5], ["O", "4i", 0.3008, 0, 0.6583], ["O", "8j", 0.1342, 0.1503, 0.3348]], "relaxed_in": "r²SCAN", "starting_structure": "a calculated one from the Alexandria database"}, "ground_state": {"method": "r²SCAN", "program": "dft", "energy_above_hull_meV_per_atom": 37, "magnetic_order": "none"}, "notes_on_the_results": {"notes": ["Without the coupling, neither edge is a threefold level that lies clear of the other bands, so no split-off energy is given."]}, "run_times": {"this_property": ["r²SCAN+SOC single point with band energies (11 atoms, 72 k-points, with a search for the band edges over many further k-points): 14 s on 16 vCPUs (AMD EPYC)."]}}